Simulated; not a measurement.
{"step": "CH2C(O)CC(CH)O* → CH2C(O)CCO* + CH*", "face": "Ir(211)", "about": "Part of a network of reactions for the thermal atomic layer deposition of Ir on itself. The slab was cut from the crystal at rev-vdW-DF2's lattice (a = 3.859 Å), and is 8.5 Å thick, with its lowest 50% of atoms held. It has (111) terraces three atoms wide, between (100) steps. In rev-vdW-DF2's tests of this slab with Cl, CO and an adatom, a finer k-mesh than the energies' moved an energy of adsorption by up to 0.008 eV (0.4%), a wider cell (where the site was the same) by 0.009 eV (0.5%), and more held layers by 0.02 eV (1.2%), where the percentages are of those energies' mean size.", "method": "Plane-wave PAW DFT in our DFT code. rev-vdW-DF2 made the structures and vibrations, from starts that learned potentials proposed, and r²SCAN+rVV10, optB88-vdW and RPBE are single points on those structures. optB88-vdW is close kin to rev-vdW-DF2, so their agreement shows little, and RPBE has no dispersion, so it binds large fragments too weakly. A star marks what is adsorbed. Each fragment is alone in its cell on a clean face, where a film that grows is crowded and rough. Energies are electronic, with no zero-point energy unless they say so. The slab is Ir72, with its lowest 36 atoms held, in a cell of 1.09 nm² by 25 Å, with a dipole correction. Its k-mesh is 2×2 shifted for structures and 3×3 shifted for energies, which are extrapolated from a Gaussian smearing of 0.2 eV. Each energy had a search for lower electronic states. rev-vdW-DF2's also tested for a magnet, and the other methods have spin only where it found one. Wavenumbers are with the slab held still, so by the reduced mass the stretch of a bond to one of its atoms is too low, by up to about half where that atom is much the lighter. Reactants and products are each at their lowest found, and apart, from runs that aren't among those timed here. Atoms count as bonded within 1.22 times the sum of their covalent radii plus 0.1 Å, and hollows of different stacking aren't told apart.", "search": "The learned potential PET-MAD began 18 scans and 40 guesses with the bonds half made, and refined the lowest, which it also tried at 24 other places. Another learned potential climbed from 32 copies of the lowest tops. DFT tried 4 of the lowest paths, and a lower one may exist. Moves between sites and conformers are taken to be faster than the step. One calculator jumped between all these structures, which is the likely cause of any warning on its trajectory's energy.", "known_errors": ["Against 15 barriers of small molecules on Ru, Rh, Ir and NiAl, derived from measurements (three are those of functionals that match molecular beams, one of them RPBE), the mean absolute error was 0.41 eV (46% of the mean size) in rev-vdW-DF2, 0.50 (55%) in r²SCAN+rVV10, 0.35 (39%) in optB88-vdW and 0.16 (18%) in RPBE. On average rev-vdW-DF2 put the 7 from the gas 0.56 eV (77%) too low, the 5 splittings on the surface 0.29 eV (31%) too low and the 3 recombinations 0.28 eV (22%) too high. In rev-vdW-DF2, 29 differences between them of over 0.2 eV (0.87 on average) were 58% off, and 86% had the right sign. So rev-vdW-DF2 missed our pass mark (0.2 eV and 25%, with differences under 50% off and 85% right in sign). RPBE met it. Trends between faces are barely tested. No measured case had a halogen, a precursor or a large ligand, or was on Mo or a silicide.", "A random 162 steps were searched again on PET-MAD alone, about three times as hard and from another seed. In rev-vdW-DF2 its top was over 0.1 eV lower (about 14% of a typical barrier) in 24, and that much higher in 11. Only 10 of the lower ones were converged saddles that lead to the products, and those were at most 0.5 eV lower.", "As a test of the program alone, VASP made r²SCAN+rVV10 single points on the same structures for 1099 steps of smaller fragments without spin. Its barriers differed from our DFT code's by a mean 0.004 eV (0.6% of their mean size), and by at most 0.03."], "outcome": "The top is a saddle that was converged on DFT's forces, with a negative curvature along its mode. DFT relaxations from its two sides gave the structures before and after it. Those could stop at 0.05 eV/Å, so either may be a shelf and no true minimum.", "top_above_the_reactants_eV": {"rev-vdW-DF2": 1.33, "r²SCAN+rVV10": 1.38, "optB88-vdW": 1.35, "RPBE": 1.31, "range": "0.07 eV, 5% of their mean size (0.05 eV without RPBE)"}, "reaction_energy_eV": {"rev-vdW-DF2": -0.09, "r²SCAN+rVV10": -0.07, "optB88-vdW": -0.05, "RPBE": -0.26, "range": "0.21 eV, 179% of their mean size (0.04 eV without RPBE)", "signs": "agree"}, "rates": {"about": "By transition-state theory, at kT/h over the highest in free energy of the top and the two sides, with no tunnelling, diffusion or count of equivalent paths. Where two fragments meet, a constant is per site, and is to be multiplied by both coverages. The adsorbate's atoms vibrate harmonically on a rigid slab, with imaginary modes and those under 50 cm⁻¹ raised to that, which understates the entropy of what is loosely bound.", "°C": [200, 300, 400], "forward": {"rev-vdW-DF2_zero_point_change_to_the_top_eV": -0.1, "rev-vdW-DF2_prefactor_over_the_top_at_300_°C_per_s": "3.9e+13", "log10_rate_constant_per_s": {"rev-vdW-DF2": [0.4, 2.8, 4.5], "r²SCAN+rVV10": [-0.2, 2.3, 4.1], "optB88-vdW": [0.2, 2.6, 4.3], "RPBE": [0.6, 3.0, 4.6], "range": [0.8, 0.7, 0.5], "range_without_RPBE": [0.6, 0.5, 0.4]}}, "backward": {"rev-vdW-DF2_zero_point_change_to_the_top_eV": -0.01, "rev-vdW-DF2_prefactor_over_the_top_at_300_°C_per_s": "2.2e+13", "log10_rate_constant_per_s": {"rev-vdW-DF2": [-1.8, 0.9, 2.8], "r²SCAN+rVV10": [-2.0, 0.7, 2.6], "optB88-vdW": [-1.5, 1.1, 3.0], "RPBE": [-3.3, -0.4, 1.7], "range": [1.8, 1.5, 1.3], "range_without_RPBE": [0.5, 0.4, 0.4]}}}, "in_rev-vdW-DF2": {"apart": {"CH2C(O)CC(CH)O*": "C to 2 Ir (×2); C to 1 Ir; O to 1 Ir", "CH2C(O)CCO*": "C to 1 Ir (×3); O to 1 Ir; C to 2 Ir", "CH*": "C to 3 Ir"}, "along_the_path": {"before": {"eV_against_the_top_on_the_structures_mesh": -1.32, "parting_C1–C3_Å": 1.5, "bonded": "C to 2 Ir (×2); C to 1 Ir; O to 1 Ir"}, "top": {"eV_against_the_top_on_the_structures_mesh": 0.0, "parting_C1–C3_Å": 2.25, "bonded": "C to 2 Ir (×2); C to 1 Ir; O to 1 Ir"}, "after": {"eV_against_the_top_on_the_structures_mesh": -1.19, "parting_C1–C3_Å": 2.94, "bonded": "C to 4 Ir; C to 1 Ir (×2); C to 2 Ir; O to 1 Ir"}}, "at_the_top": {"bonds_to_the_slab_Å": {"C1–Ir(s)": [1.93, 1.96], "C5–Ir(s)": [2.07, 2.1], "C7–Ir(s)": [2.2], "O10–Ir(s)": [2.12]}, "own_bonds_Å": {"C3–O4": 1.18, "C3–C5": 1.42, "C5–C6": 1.5, "C6–C7": 1.45, "C6–O10": 1.28}, "bader_charge_e": -0.77, "bader_charges_e": {"C1": -0.36, "C3": 0.96, "O4": -1.04, "C5": -0.18, "C6": 0.79, "C7": -0.1, "O10": -1.06}, "work_function_eV": {"clean": 5.53, "with_it": 5.32}, "d_band_centre_of_the_bonded_atoms_when_clean_eV": -2.07, "largest_move_of_a_slab_atom_Å": 0.16, "wavenumbers_cm-1": "371i 43 115 163 226 249 264 289 368 392 408 502 562 594 635 685 751 789 864 873 974 1017 1021 1191 1369 1413 1850 2985 3030 3070", "structure_Å": "C1 0.00 0.00 0.61; H2 0.69 0.07 1.46; C3 -1.50 1.31 1.64; O4 -1.16 1.23 2.77; C5 -2.38 1.99 0.76; C6 -3.02 3.24 1.29; C7 -2.19 4.41 1.51; H8 -1.22 4.18 1.95; H9 -2.72 5.22 2.02; O10 -4.29 3.28 1.45; Ir(s) 0.11 0.68 -1.23; Ir(s) -1.43 -1.17 0.04; Ir(s) -2.03 2.37 -1.27; Ir(s) -3.58 0.48 -0.02; Ir(s) -1.73 4.97 -0.57; Ir(s) -5.58 2.33 0.05"}}, "run_times": ["a search for a fragment's poses with the learned potential PET-MAD (82 atoms): 1,218 s on 16 vCPUs (Intel Xeon).", "a search for a step's saddles with the learned potential PET-MAD (82 atoms): 636 s on 16 vCPUs (AMD EPYC).", "rev-vdW-DF2 search for a saddle and its ends in our DFT code, with the learned potential PET-MAD choosing the steps, 2 runs (82 atoms): 547 to 1,129 s each on 16 vCPUs (AMD EPYC).", "rev-vdW-DF2 relaxation of a slab in our DFT code (72 atoms): 37 s on 16 vCPUs (AMD EPYC).", "rev-vdW-DF2 single point on a slab in our DFT code, with a search for lower electronic states, 3 runs (72 to 82 atoms): 23 to 354 s each on 16 vCPUs (AMD EPYC).", "r²SCAN+rVV10 single point on a slab in our DFT code, with a search for lower electronic states, 2 runs (72 to 82 atoms): 120 to 204 s each on 16 vCPUs (AMD EPYC).", "optB88-vdW single point on a slab in our DFT code, with a search for lower electronic states, 2 runs (72 to 82 atoms): 48 to 55 s each on 16 vCPUs (AMD EPYC).", "RPBE single point on a slab in our DFT code, with a search for lower electronic states, 2 runs (72 to 82 atoms): 37 to 88 s each on 16 vCPUs (AMD EPYC).", "searches for saddles and their ends with a learned potential, and not DFT (82 atoms): 16 s on one shared H100.", "rev-vdW-DF2 force constants of an adsorbate by finite differences in our DFT code, 2 runs (82 atoms): 514 to 1,092 s each on 16 vCPUs (AMD EPYC, Intel Xeon)."]}